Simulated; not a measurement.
{"property": "energy of a planar fault", "host": "AlSb", "host_structure": "zinc-blende", "fault": "coherent twin boundary on (1 1 1)", "condition": "−2% of biaxial strain", "series": ["The coherent twin boundary on (1 1 1) in zinc-blende AlSb, by biaxial strain"], "definition": "The energy is the excess over the perfect crystal, for each unit of the fault's area. The twin is a rotated one, which keeps the crystal's polarity. The strain lies in the fault's plane, and the crystal is free along the normal.", "method": "r²SCAN, with plane waves and PAW, in a periodic cell of 40 atoms with no vacuum, and two boundaries in its 72 Å. The stacking defines the structure, so none was searched for. The atoms and the cell relaxed along the normal, keeping the threefold symmetry. The plane waves faded out smoothly about a cutoff of 300 eV, with Gaussian smearing of 0.01 eV, and energies are taken to zero width. It was relaxed on 6×6×1 k-points, and its energy is on 11×11×1. The DFT code's search for lower electronic states ran on each final structure, and included magnetic ones. HSE06, PBEsol and LDA repeated it as single points on r²SCAN's structures, at 300, 300 and 300 eV. The structures were scaled by 0.997 for PBEsol and 0.989 for LDA, which brings the pure host to that functional's own volume. HSE06 took the coarser mesh, and its energies add r²SCAN's change from that to the finer one. TASK gave band edges alone. There is no spin–orbit coupling, and no vibration or temperature. Neighbours are listed out to 3.26 Å, or to 1.22 times the nearest one's distance if that is more.", "known_errors": "Against measured intrinsic, I2 and single Shockley faults in 20 semiconductors, the median error was 10% (6 mJ/m²) in r²SCAN, 11% in HSE06, 18% in PBEsol and 29% in LDA. r²SCAN missed by a factor of 1.7 to 4.6 in ZnO, where it was low, and in GaN, InN, BeO, ZnS and ZnSe, where it was high. Other stackings' energies weren't checked. Cells half as long again moved 14 faults' energies by 1.2 mJ/m² (0.5%) on average, and at most by 9 (2.5%). The effect of strain or of carriers hasn't been checked against measurements.", "fault_energy_mJ_per_m2": {"r2SCAN": 7.8, "HSE06": 7.5, "PBEsol": 4.2, "LDA": 4.2}, "agreement": "The methods agree on the sign. They span 3.6, or 61% of their mean size.", "band_edges": {"about": "These are one-electron levels of the repeated cell, with no exciton. Each shift is from the perfect crystal's edge, aligned by the atoms' potentials midway between faults, and a narrowing over the gap means that the bands overlap. r²SCAN looked for the edges at the crystal's valleys and along lines of the plane's zone, and the other functionals took its best k-points, which are in the cell's first two reciprocal vectors. A share is a level's within 4 Å of a fault's middle, where 20% of the atoms lie. A level that the fault binds weakly or repels depends on the faults' spacing, and on the field that their steps of potential leave between them. A shift away from the gap comes from the repetition, and a lone fault has none. Against 12 measured falls of an exciton's energy at stacking faults, HSE06's narrowing had a median error of 23% (0.03 eV). It was within 15% for six of seven faults in 4H-SiC and 78% too large for the (4,1) fault, and 31 to 52% too small in GaN, ZnO and GaAs. Other boundaries' levels weren't checked. Cells half as long again moved five narrowings by 0.02 eV (14%) on average, and more than doubled 3C-SiC's, which is polar.", "HSE06": {"perfect_gap_eV": 1.582, "narrowing_eV": -0.025, "last_filled_level": {"shift_eV": 0.013, "share_near_a_fault": 0.3, "k_in_the_plane": [0.0, 0.0]}, "first_empty_level": {"shift_eV": 0.038, "share_near_a_fault": 0.18, "k_in_the_plane": [0.5, 0.0]}}, "r2SCAN": {"perfect_gap_eV": 1.313, "narrowing_eV": -0.029, "last_filled_level": {"shift_eV": 0.012, "share_near_a_fault": 0.29, "k_in_the_plane": [0.0, 0.0]}, "first_empty_level": {"shift_eV": 0.04, "share_near_a_fault": 0.18, "k_in_the_plane": [0.5, 0.0]}}, "TASK": {"perfect_gap_eV": 1.937, "narrowing_eV": -0.042, "last_filled_level": {"shift_eV": 0.01, "share_near_a_fault": 0.28, "k_in_the_plane": [0.0, 0.0]}, "first_empty_level": {"shift_eV": 0.052, "share_near_a_fault": 0.12, "k_in_the_plane": [0.5, 0.0]}}, "agreement_on_the_narrowing": "The methods agree on the sign. They span 0.017, or 53% of their mean size."}, "rise_in_an_electron's_potential_energy_across_the_fault_towards_the_cation_face_eV": {"r2SCAN": -0.001, "HSE06": 0.0, "PBEsol": 0.0, "LDA": -0.001}, "at_the_fault_r2SCAN": {"energy_for_each_cell_of_the_plane_meV": 7.7, "area_of_that_cell_ang2": 15.87, "on_the_coarser_mesh_mJ_per_m2": 8.0, "expansion_along_the_normal_ang": 0.007, "layers_by_cubic_or_hexagonal_stacking": "ccccchccccccccchcccc", "nearest_inequivalent_atoms": [{"element": "Al", "height_ang": -4.95, "stacking": "cubic", "neighbours_ang": "3 Sb at 2.642, 1 Sb at 2.669", "bader_charge_e": 1.87}, {"element": "Sb", "height_ang": -2.28, "stacking": "cubic", "neighbours_ang": "3 Al at 2.644, 1 Al at 2.669", "bader_charge_e": -1.87}, {"element": "Al", "height_ang": -1.34, "stacking": "hexagonal", "neighbours_ang": "3 Sb at 2.644, 1 Sb at 2.679", "bader_charge_e": 1.87}, {"element": "Sb", "height_ang": 1.34, "stacking": "hexagonal", "neighbours_ang": "3 Al at 2.643, 1 Al at 2.679", "bader_charge_e": -1.87}, {"element": "Al", "height_ang": 2.27, "stacking": "cubic", "neighbours_ang": "3 Sb at 2.643, 1 Sb at 2.668", "bader_charge_e": 1.87}, {"element": "Sb", "height_ang": 4.94, "stacking": "cubic", "neighbours_ang": "3 Al at 2.642, 1 Al at 2.668", "bader_charge_e": -1.87}]}, "perfect_crystal_r2SCAN": {"space_group": "F-43m (216)", "unstrained_cell_to_which_the_indices_refer": {"a_ang": 6.178, "b_ang": 6.178, "c_ang": 6.178, "alpha": 90.0, "beta": 90.0, "gamma": 90.0}, "bulk_modulus_at_fixed_shape_and_sites_GPa": 56, "unstrained_gap_eV": 1.5, "stress_xx_yy_zz_GPa_tension_positive": [-2.6, -2.6, 0.0], "atoms": [{"element": "Sb", "neighbours_ang": "3 Al at 2.642, 1 Al at 2.670", "bader_charge_e": -1.87}, {"element": "Al", "neighbours_ang": "3 Sb at 2.642, 1 Sb at 2.670", "bader_charge_e": 1.87}]}, "structure_r2SCAN": {"space_group": "P6_3mc (186)", "cell_ang": [[4.281, 0.0, 0.0], [2.141, 3.707, 0.0], [0.0, 0.0, 72.104]], "atoms_ang": ["Al 0.000 0.000 -0.008", "Sb 0.000 0.000 2.662", "Al 4.281 2.472 3.597", "Sb 4.281 2.472 6.267", "Al 2.141 1.236 7.201", "Sb 2.141 1.236 9.871", "Al 0.000 0.000 10.805", "Sb 0.000 0.000 13.475", "Al 4.281 2.472 14.409", "Sb 4.281 2.472 17.078", "Al 2.141 1.236 18.016", "Sb 2.141 1.236 20.695", "Al 4.281 2.472 21.630", "Sb 4.281 2.472 24.299", "Al 0.000 0.000 25.232", "Sb 0.000 0.000 27.902", "Al 2.141 1.236 28.836", "Sb 2.141 1.236 31.506", "Al 4.281 2.472 32.440", "Sb 4.281 2.472 35.111", "Al 0.000 0.000 36.045", "Sb 0.000 0.000 38.715", "Al 2.141 1.236 39.649", "Sb 2.141 1.236 42.319", "Al 4.281 2.472 43.253", "Sb 4.281 2.472 45.923", "Al 0.000 0.000 46.857", "Sb 0.000 0.000 49.527", "Al 2.141 1.236 50.461", "Sb 2.141 1.236 53.130", "Al 4.281 2.472 54.068", "Sb 4.281 2.472 56.747", "Al 2.141 1.236 57.683", "Sb 2.141 1.236 60.351", "Al 0.000 0.000 61.285", "Sb 0.000 0.000 63.954", "Al 4.281 2.472 64.889", "Sb 4.281 2.472 67.559", "Al 2.141 1.236 68.493", "Sb 2.141 1.236 71.163"]}, "run_times": ["r²SCAN relaxation of the perfect crystal, in the DFT code (2 atoms): 8 s on 8 vCPUs (AMD EPYC).", "r²SCAN relaxation of a fault, with single points of it and of the perfect crystal, in the DFT code (40 atoms): 323 s on 16 vCPUs (AMD EPYC 9755).", "HSE06 single points on r²SCAN's structures, in the DFT code (40 atoms): 598 s on 16 vCPUs (AMD EPYC).", "PBEsol search for the perfect crystal's volume, in the DFT code (2 atoms): 4 s on 8 vCPUs (AMD EPYC).", "PBEsol single points on r²SCAN's structures, in the DFT code (40 atoms): 157 s on 16 vCPUs (Intel Xeon).", "LDA search for the perfect crystal's volume, in the DFT code (2 atoms): 4 s on 8 vCPUs (AMD EPYC).", "LDA single points on r²SCAN's structures, in the DFT code (40 atoms): 109 s on 16 vCPUs (AMD EPYC).", "TASK single points on r²SCAN's structures, in the DFT code (40 atoms): 353 s on 16 vCPUs (AMD EPYC 9755)."]}